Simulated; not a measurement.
{"formula": "Cu2P7", "space_group": "C2/m", "property": "point defect", "of": {"defect": "P vacancy", "site": ["P", "8j", 0.0192, 0.2538, 0.5781]}, "method": {"name": "r²SCAN supercell at one k-point, searched from several starting structures in PBEsol, corrected for its size, and set against HSE06's band edges", "program": "VASP 6.6.1, with our DFT code for the band edges and the permittivity, and pydefect 0.10.1 for the correction"}, "caution": "Some of these results are doubtful; see the notes after them.", "structure": {"cell": {"a": 12.646, "b": 7.243, "c": 14.646, "beta": 107.51}, "sites": [["Cu", "4i", 0.0337, 0, 0.3557], ["Cu", "4i", 0.1562, 0, 0.9669], ["Cu", "4i", 0.2813, 0, 0.5732], ["Cu", "4i", 0.3809, 0, 0.2061], ["P", "4i", 0.1042, 0, 0.796], ["P", "4i", 0.2233, 0, 0.4074], ["P", "4i", 0.3462, 0, 0.0442], ["P", "4i", 0.472, 0, 0.6445], ["P", "8j", 0.0192, 0.2538, 0.5781], ["P", "8j", 0.0924, 0.2646, 0.0181], ["P", "8j", 0.1195, 0.3425, 0.1692], ["P", "8j", 0.2017, 0.2422, 0.6225], ["P", "8j", 0.2053, 0.2346, 0.7758]], "relaxed_in": "r²SCAN", "starting_structure": "a calculated one from the Materials Project"}, "values": {"host_band_gap_eV": 1.29, "stable_charges": [0, -1], "further_charges_may_be_stable": true, "transition_levels": [{"charges": "0/-1", "above_valence_band_eV": 1.14, "below_conduction_band_eV": 0.15}], "formation_energy_with_fermi_level_at_valence_band_top_eV": {"0": 1.35, "-1": 2.48, "-2": 4.14, "-3": 5.87}, "formation_energy_with_fermi_level_in_mid_gap_eV": 1.35, "growth_for_these_energies": {"favours_the_defect": "most", "chemical_potentials_from_elements_at_0_K_eV": {"P": -0.12}, "in_equilibrium_with": ["solid CuP₂ from the Materials Project"]}, "opposite_growth": {"chemical_potentials_from_elements_at_0_K_eV": {"P": -0.03}, "in_equilibrium_with": ["solid CuP₁₀ from the Materials Project"], "adds_to_formation_energy_eV": 0.09}, "unpaired_electrons": {"0": 1, "-1": 0}}, "ground_state": {"method": "r²SCAN", "program": "our DFT code", "energy_above_hull_meV_per_atom": 0, "magnetic_order": "none"}, "notes_on_the_results": {"notes": ["Charges from +3 to −3 were calculated, in a supercell of 108 atoms whose images lie 12.6 Å apart. There, at one mean-value k-point, away from Γ, VASP relaxed 24 defect structures with PBEsol, and then, with r²SCAN, the best at each charge that the defect held. A relaxation stops, often at its first step in the second functional, once it is predicted to gain under 4 meV more in the first or 8 meV in the second, and that gain is counted. One that runs out of steps may have up to 50 meV left. The size correction (after Kumagai and Oba) uses a static permittivity of 12.8 to 13.3 by axis. Of three sites it is on the one that is lowest at a charge of +1, by 0.91 and 1.22 eV in PBEsol. Its other charges were started only there, and on another site its levels may differ. Of the nine sites that P has, only three were calculated.", "Aligned by the mean electrostatic potential, HSE06's valence-band top lies 0.43 eV below r²SCAN's, and its conduction-band bottom 0.04 eV above r²SCAN's, whose gap is 0.82 eV with the supercell's settings. Unless it is said below, a deep level stays put while those edges move, so its depth changes by that edge's shift.", "It isn't clear whether one of its orbitals shifts with a band edge from r²SCAN to HSE06, which leaves its donor level (between 0.72 and 1.29 eV below the conduction-band bottom) unsettled.", "At a charge of +1, one P atom nearby moves 1.9 Å, into the empty site (so that the vacancy is then on that atom's site), and then has 2 P at 2.19 Å and 1 Cu at 2.40 Å. At a charge of 0, with one unpaired electron and 52% of the atoms' spin on two P, one P atom nearby moves 2.0 Å, into the empty site (so that the vacancy is then on that atom's site), and then has 2 P at 2.18 Å and 1 Cu at 2.31 Å. At a charge of −1, one P atom nearby moves 2.0 Å, into the empty site (so that the vacancy is then on that atom's site), and then has 2 P at 2.18 Å and 1 Cu at 2.27 Å.", "At a charge of +1 the defect can capture an electron from the conduction-band bottom, which frees 0.72 eV. Its luminescence isn't settled, since its level (+1/0) turns on whether one of its orbitals moves with a band edge, which is in doubt, so these numbers are only for information. The atoms then move, by 1.8 amu^½ Å in mass-weighted distance, and give 0.15 eV to phonons, so the emission peaks at 0.57 eV. By the forces that set off that motion, the phonons' mean energy is 28 meV, and so the Huang–Rhys factor is 5.1. That makes the band 0.15 eV wide at half its height in the cold, and 0.21 eV at 300 K. The two states' parabolas cross 0.56 eV up, which is the classical barrier to capture without light. Any error in HSE06's gap passes into these energies.", "The energy at a charge of +1 turns on whether one of its orbitals shifts with a band edge from r²SCAN to HSE06, so neither that nor its levels are settled. A separate search, for the crystal's doping limits, found this defect lower, with a formation energy at the valence-band top of 3.57 eV at a charge of −2 and 4.89 eV at −3, though perhaps on another site. So a stable charge or a level may be missing or wrong here. Whether a charge more positive than 0 is stable isn't known, since that turns on an energy that this method can't give.", "These numbers aren't settled, and are only for information. With the Fermi level at the valence-band top, the formation energy came out at 0.78 eV at a charge of +1. Counted from the valence-band top, the runs put the level (+1/0) at 0.57 eV.", "At a charge of −3, where it isn't stable, the last carriers may be the band's own, which only so small a cell holds near the defect. At a charge of +1, 0 and −1 the vacancy has moved from the site that is named to a neighbouring one, which may be of another kind. Only the nearest neighbours are listed, so longer bonds may be left out.", "The remaining notes are on the crystal's structure and ground state.", "At its size, the gap in r²SCAN is typically 20 to 40% too narrow, by our tests, and can be under half the real one."], "on_the_method": {"known_error": "This sort of defect wasn't checked systematically, but donors' levels deeper than 0.1 eV were 0.4 eV from measured ones on average, and anion vacancies' 0.6 eV; formation energies were 0.5 eV off for Schottky and Frenkel pairs, nearly all in halides, and a like calculation of neutral oxygen vacancies was 0.8 eV off."}}, "run_times": {"this_property": ["Our DFT code, r²SCAN single point (36 atoms, 15 k-points): 27 s on 4 vCPUs (Intel Xeon Platinum 8223CL).", "Our DFT code, HSE06 single point with band energies (36 atoms, 30 k-points, bands at 1 k-point): 8.2 min on 32 vCPUs (Intel Xeon).", "Our DFT code, r²SCAN single point with band energies (36 atoms, 32 k-points, bands at 4 k-points): 19 s on 4 vCPUs (AMD EPYC 9R45).", "Our DFT code, r²SCAN DFPT Γ-point phonons, permittivity and Born charges with their ground state (36 atoms, 64 k-points, further k-points of its own for the field's response): 10 min on 16 vCPUs (Intel Xeon 6975P-C).", "pydefect, finite-size charge corrections, 26 runs: 2 to 4 s each on 4 vCPUs, summing to 85 s.", "Its runs, timed or not, include those on the perfect crystal, and any on an element, but not those behind its hull of competing phases."]}}